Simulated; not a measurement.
{"formula": "Cu3SbS4", "space_group": "Pmn2_1", "property": "relaxed structure and formation energy", "method": {"name": "r²SCAN", "program": "dft", "known_error": "On compounds other than oxides and halides in our tests, it missed measured formation enthalpies by 0.06 eV per atom and volumes by 1.6% on average. Its competing phases and elements may have used any of our builds. Put on one zero, their energies agreed within 0.13 meV per atom in nine of ten, but about one magnetic run in fifty ended in another state."}, "notes": ["A learned potential took the relaxation's first steps, and DFT finished it. No distortion of lower symmetry was looked for, except any that an order of spins or orbitals brings, so the crystal may be unstable against one.", "The values with spin–orbit coupling rest on a further run, with no atom moved. All the others leave it out.", "The hull is built from a list of measured and predicted phases of these elements, in the same method. Most of those were relaxed by a learned potential and then loosely by DFT, which in a few left the potential's cell as it was.", "In our tests the cohesive energies of 22 transition metals missed by 0.4 eV per atom on average, and a compound carries its elements' errors in proportion.", "A label such as Cu1 counts that element's sites, in the structure's order.", "The formation energy is relative to fcc Cu, rhombohedral Sb and orthorhombic S₈.", "A real form can lie above another if it is made at high pressure or temperature. DFT can also misrank two forms, as r²SCAN puts rutile above anatase, and hcp Co above bcc.", "r²SCAN puts Cu's and Ag's filled d levels too high, so such a compound's gap is typically 0.6 to 1.1 eV too narrow, and can close."], "caution": "Some of these results are doubtful; see the notes after them.", "values": {"formation_energy_eV_per_atom": -0.305, "energy_above_hull_meV_per_atom": 21, "cohesive_energy_eV_per_atom": 3.56, "band_gap_eV": 0.0, "states_at_fermi_level_per_eV_per_atom": 0.03, "unenhanced_sommerfeld_coefficient_mJ_per_K2_per_mol_of_atoms": 0.08, "density_g_per_cm3": 4.73, "volume_Å3_per_atom": 19.35, "magnetic_order": "none", "formation_energy_with_spin_orbit_eV_per_atom": -0.302, "band_gap_with_spin_orbit_eV": 0.0, "states_at_fermi_level_with_spin_orbit_per_eV_per_atom": 0.03, "dimensions_of_bonding": 3, "is_polar": true, "nearest_neighbours_Å": {"Cu–S": 2.28, "Sb–S": 2.42}, "neighbours": {"Cu1": "4 S (1 at 2.28 and 3 at 2.30 Å) [CuS₄ tetrahedron, angles 103 to 111°]", "Cu2": "4 S (2 at 2.28, 1 at 2.30 and 1 at 2.31 Å) [CuS₄ tetrahedron]", "Sb": "4 S (1 at 2.42 and 3 at 2.43 Å) [SbS₄ tetrahedron]", "S1": "3 Cu (1 at 2.28 and 2 at 2.31 Å) and 1 Sb at 2.42 Å", "S2": "3 Cu (2 at 2.28 and 1 at 2.30 Å) and 1 Sb at 2.43 Å", "S3": "3 Cu (1 at 2.28 and 2 at 2.30 Å) and 1 Sb at 2.43 Å"}, "shortest_distances_of_other_pairs_Å": {"Cu–Cu": 3.75, "Cu–Sb": 3.77}, "lowest_mixture_of_other_formulas": [{"formula": "Cu9Sb4S12", "space_group": "R3", "share_of_atoms": 0.781, "formation_energy_eV_per_atom": -0.347, "structure_is_by_analogy": true}, {"formula": "CuS", "space_group": "R-3m", "share_of_atoms": 0.188, "formation_energy_eV_per_atom": -0.293, "structure_is_from": "our own calculations"}, {"formula": "S", "share_of_atoms": 0.031}], "energy_above_that_mixture_meV_per_atom": 21}, "measured": ["Measured on Cu3SbS4 (famatinite, I-42m): band gap 0.74 eV (298 K).", "Measured on Cu3SbS4 (famatinite, I-42m): density 4.69 g/cm³ (299 K, X-ray cell volume).", "Measured on Cu3SbS4 (famatinite, I-42m): density 4.687 g/cm³ (298 K, mineral, pycnometric).", "Measured on Cu3SbS4 (I-42m): formation enthalpy -248 kJ/mol (powder, 298 K, EMF).", "Measured on Cu3SbS4 (I-42m): formation enthalpy -248 kJ/mol, or -0.321 eV/atom (powder, 298 K, EMF).", "Measured on Cu3SbS4 (I-42m): optical gap 0.9 eV (roughly, at room temperature, by diffuse reflectance, on a polycrystal).", "Measured on Cu3SbS4 (I-42m): volume 19.55 Å³/atom (diffraction).", "Measured on Cu3SbS4 (I-42m): volume 19.49 Å³/atom (diffraction)."], "structure": {"cell": {"a": 7.551, "b": 6.544, "c": 6.266}, "sites": [["Cu", "2a", 0, 0.1664, 0], ["Cu", "4b", 0.2514, 0.3316, 0.499], ["Sb", "2a", 0, 0.8333, 0.5026], ["S", "2a", 0, 0.1802, 0.6356], ["S", "2a", 0, 0.8324, 0.1145], ["S", "4b", 0.2388, 0.3428, 0.1352]], "relaxed_in": "r²SCAN", "before_relaxation": {"source": "a calculated one from the Materials Project", "space_group": "Pmn2_1", "cell": {"a": 7.563, "b": 6.527, "c": 6.257}, "sites": [["Cu", "2a", 0, 0.1665, 0], ["Cu", "4b", 0.2478, 0.3285, 0.4968], ["Sb", "2a", 0, 0.8315, 0.5001], ["S", "2a", 0, 0.1813, 0.6356], ["S", "2a", 0, 0.8311, 0.1084], ["S", "4b", 0.2366, 0.3447, 0.1333]]}}, "notes_on_the_results": {"notes": ["The states at the Fermi level are averaged over about 0.1 eV. Its bands overlap so little that this average may be what gives it most of them, so they and the Sommerfeld coefficient are only rough.", "Through its 4 S, each Cu shares corners with 8 Cu (Cu–S–Cu 110 to 114°) and 4 Sb. Through its 4 S, Sb shares corners with 12 Cu.", "Another structure of this formula, a measured one (COD 9011133) in space group I-42m, lies 7 meV per atom below the crystal. That structure has a formation energy of −0.311 eV per atom and 19.4 Å³ per atom, and is listed with 8 atoms in its primitive cell. On its own mesh of k-points, that structure's gap is zero in r²SCAN.", "The CuS in the mixture lies 8 meV per atom below a measured form, which is in space group P6_3/mmc (COD 9009723).", "The relaxed crystal is itself among the listed phases, one from the Materials Project, and the Materials Project or the COD lists a sample in its space group.", "No lower state came from starting with parallel spins.", "Any gap is under 0.05 eV, as the valence and conduction bands touch or nearly do.", "With spin–orbit coupling any gap is at most 0.03 eV."]}, "run_times": {"relaxation_and_ground_state": ["r²SCAN single point, 2 runs (16 atoms): 14 s (120 k-points, light settings) and 16 s (36 k-points, spin-polarised) on 4 vCPUs (AMD EPYC).", "r²SCAN single point, 3 runs (16 atoms): from 10 s (120 k-points, spin-polarised, light settings) to 17 s (300 k-points) on 16 vCPUs (AMD EPYC), summing to 38 s.", "r²SCAN relaxation (16 atoms, 120 k-points, 5 steps): 13 s on 16 vCPUs (AMD EPYC).", "r²SCAN single point with band energies, 2 runs (16 atoms, 150 k-points): 21 s (bands at 148 k-points) and 58 s (bands at 450 k-points) on 16 vCPUs (AMD EPYC).", "r²SCAN single point with band energies, 2 runs (16 atoms, 150 k-points): 31 s (bands at 8 k-points) and 32 s (bands at 12 k-points) on 4 vCPUs (AMD EPYC).", "r²SCAN single point with density of states (16 atoms, 64 k-points, 512-point k-mesh for the density of states): 29 s on 16 vCPUs (AMD EPYC).", "r²SCAN+SOC single point with density of states (16 atoms, 64 k-points, 512-point k-mesh for the density of states): 4.4 min on 16 vCPUs (AMD EPYC).", "r²SCAN+SOC single point with band energies (16 atoms, 64 k-points, bands at 15 k-points): 40 s on 16 vCPUs (AMD EPYC).", "Together these used 2.2 vCPU-hours."]}}